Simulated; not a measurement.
{"material": "amorphous Hf₅₄Al₄₆ oxynitride with 44% N", "nominal_atomic_percent": {"Al": 18.77, "Hf": 22.03, "N": 26.05, "O": 33.15}, "how_its_cells_were_made": "The learned potential PET-MAD-S 1.6 cooled 6 melts of about 100 atoms (starting temperature 4000 to 4300 K) at 89 to 95 K/ps, with its pressure corrected to DFT's, to 45% of their starting temperature, and then to 300 K in a few ps. VASP, in r²SCAN+rVV10 without spin, then relaxed each glass's atoms and volume at 0 K. Springs kept the hot anions from pairing. So fast a quench leaves more disorder than a real glass has, and the composition may really crystallise or unmix.", "cell": "Number 4 of 6. One cell's values scatter about the glass's.", "atoms_in_the_cell": {"Al": 19, "Hf": 23, "N": 27, "O": 34}, "structure": {"method": "A learned potential's quench, last relaxed in r²SCAN+rVV10 by our DFT code.", "cubic_cell_side_angstrom": 10.775, "positions_angstrom": {"Al": [[5.77, 6.86, 5.57], [0.6, 10.17, 0.13], [4.58, 2.9, 1.92], [3.36, 5.39, 6.62], [8.43, 10.77, 8.37], [8.83, 6.44, 6.88], [9.08, 8.21, 9.55], [6.61, 0.76, 2.97], [1.37, 1.88, 3.88], [6.84, 10.44, 10.77], [7.43, 3.59, 2.42], [0.32, 10.4, 3.08], [6.2, 8.87, 2.67], [2.71, 4.53, 3.83], [1.87, 5.96, 0.58], [10.37, 9.43, 6.75], [8.7, 2.93, 7.26], [9.01, 2.04, 4.43], [0.44, 1.4, 8.6]], "Hf": [[10.0, 8.05, 1.79], [7.51, 9.16, 5.42], [6.52, 3.98, 5.67], [3.47, 0.18, 1.5], [9.76, 5.06, 10.68], [4.24, 0.2, 4.75], [3.09, 8.77, 6.72], [6.55, 2.81, 9.92], [7.72, 6.45, 3.45], [6.06, 8.76, 8.43], [6.18, 1.19, 7.01], [3.31, 2.45, 6.76], [1.42, 2.56, 1.03], [6.74, 6.02, 9.88], [0.89, 7.64, 8.76], [3.57, 3.5, 9.58], [10.43, 4.59, 2.82], [3.41, 0.04, 8.97], [9.3, 1.34, 1.06], [0.63, 7.28, 4.68], [3.64, 7.62, 3.24], [3.76, 8.19, 0.06], [0.68, 4.62, 7.43]], "N": [[7.15, 10.13, 7.19], [10.19, 3.28, 1.12], [9.7, 7.98, 7.79], [4.2, 0.11, 6.82], [3.59, 2.07, 0.52], [7.94, 8.14, 2.44], [2.7, 4.27, 7.95], [0.18, 6.07, 1.25], [5.6, 7.29, 3.74], [0.69, 8.62, 3.13], [8.05, 1.88, 2.84], [7.81, 2.13, 5.87], [1.42, 3.48, 2.98], [4.38, 9.1, 1.91], [10.05, 10.3, 1.57], [0.21, 1.18, 10.41], [5.08, 2.34, 8.43], [10.71, 8.51, 10.39], [5.1, 5.3, 6.21], [1.78, 0.74, 2.45], [7.89, 9.55, 9.64], [2.53, 9.99, 10.74], [2.29, 6.3, 4.15], [2.25, 1.65, 8.38], [7.67, 7.02, 5.51], [0.08, 5.58, 9.03], [6.23, 10.29, 4.27]], "O": [[2.36, 6.95, 9.97], [5.25, 4.59, 9.93], [7.09, 6.95, 8.22], [3.39, 9.19, 4.69], [6.19, 3.22, 1.22], [4.12, 4.16, 2.94], [10.42, 2.86, 7.72], [5.25, 8.23, 6.54], [1.06, 8.8, 5.97], [2.54, 1.46, 5.1], [6.62, 10.36, 1.68], [10.52, 5.93, 6.21], [1.8, 9.52, 8.16], [3.22, 6.72, 1.45], [5.68, 7.63, 10.37], [4.87, 1.36, 2.88], [9.81, 6.48, 3.62], [10.12, 0.14, 7.79], [5.35, 10.49, 9.84], [2.46, 6.86, 7.08], [10.57, 1.07, 4.18], [8.37, 5.01, 1.93], [7.85, 1.78, 8.42], [6.8, 4.45, 3.82], [8.53, 6.76, 10.52], [7.91, 4.24, 9.84], [8.15, 4.61, 7.0], [5.14, 2.34, 5.62], [2.55, 4.07, 5.56], [4.03, 8.72, 8.69], [9.36, 9.64, 5.32], [9.64, 3.66, 4.38], [2.14, 4.26, 0.12], [7.59, 1.29, 0.04]]}}, "density": {"method": "The volume that VASP's r²SCAN+rVV10 gave after the learned potential's quench.", "known_error": "It was 4% from the measured density (root mean square) in 45 oxide glasses and dense films.", "g_per_cm3": 7.35}, "thermal_conductivity": {"method": "Calculated by the harmonic theory of Allen and Feldman, in r²SCAN+rVV10 without spin, by our plane-wave PAW DFT code. That relaxed the cell's atoms again at its volume, to 0.003 eV/Å, and found its force constants by perturbation theory, at 500 eV and Γ. They were interpolated to 4×4×4 wavevectors, with the long-ranged forces of the Born charges. A mode's diffusivity sums its couplings to the others by the heat flux, and we gave that sum's delta function a Gaussian's standard deviation of 1.3 meV, which is four spacings of the lower half of the modes. The modes have Bose–Einstein statistics, and the structure is frozen at every temperature. Anharmonicity, the long free paths of sound waves, any electrons' heat and a film's interfaces are left out.", "known_error": "It usually reads low, and it failed its check on films. For about 55 bulk oxide glasses at room temperature, it gave a median 0.8 of the measured value, and 0.65 to 1.1 for eight in ten. About a quarter of those were measured as diffusivities, which we multiplied by our own heat capacities. For 19 oxide and nitride films the median was 0.8 too, but that range was 0.5 to 1.6, and it predicted the changes between one laboratory's films no better than assuming none. In–Zn and In–Ga–Zn oxides read 0.45 to 0.75, and no oxide of Hf or Zr could be checked. Other temperatures are nearly unchecked, and the cold values can be much lower still, as Si₃N₄'s was at 100 K.", "at_300_k_w_per_m_k": 0.778, "along_x_y_and_z_at_300_k_w_per_m_k": [0.734, 0.824, 0.776], "by_temperature_w_per_m_k": {"100 K": 0.348, "150 K": 0.496, "200 K": 0.616, "250 K": 0.708, "300 K": 0.778, "400 K": 0.869, "500 K": 0.921, "600 K": 0.954}}, "dielectric_response": {"method": "Perturbation theory in r²SCAN+rVV10 by our DFT code, on a shifted 2×2×2 mesh, with the ions' part from the harmonic modes at Γ. One soft mode can dominate that part in a cell.", "known_error": "These weren't themselves checked against measurements. In 356 oxide cells both constants were a median 2% above those of a method in VASP, whose static constant erred by about 25% against measured oxides. That one was 1.6 to 1.8 times too high for five of nine films with much La or Zr, and only 0.4 to 0.6 of the four highest measured constants, those of Nb₂O₅, SrTa₂O₆, LaLuO₃ and a bismuth borate.", "electronic_dielectric_constant": 4.84, "static_dielectric_constant": 16.8, "mean_born_charges_e": {"Al": 2.83, "Hf": 4.61, "N": -2.9, "O": -2.4}}, "run_times": ["r²SCAN+rVV10 relaxation, perturbation theory with a field and Allen–Feldman sums in our DFT code (103 atoms): 780 s on 16 vCPUs (AMD EPYC)."]}